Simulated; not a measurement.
{"title": "First ligand exchange, on β-Si₃N₄(0001) with 6.0 NH₂ and 6.0 NH per nm²: SiH₃(NSi₂H₆) binds at N–H and loses NSi₂H₆ as disilazane", "sort": "first ligand exchange", "process": "Steps of this sort occur in a precursor's half-cycle of atomic layer deposition. These molecules and this surface are one of many combinations that were calculated for comparison, and need not be a working process.", "equation": "N–H* + SiH₃(NSi₂H₆) → N–SiH₃* + disilazane", "notation": "A star marks what is bound to the surface. NSi₂H₆ is disilylamido.", "surface": "β-Si₃N₄(0001) with 6.0 NH₂ and 6.0 NH per nm²", "molecules": ["SiH₃(NSi₂H₆), trisilylamine (TSA)", "disilazane"], "series": [{"series": "on several surfaces: SiH₃(NSi₂H₆) binds at X–H and loses NSi₂H₆ as disilazane", "what_changes": "the surface", "here": "β-Si₃N₄(0001) with 6.0 NH₂ and 6.0 NH per nm²"}, {"series": "on β-Si₃N₄(0001) with 6.0 NH₂ and 6.0 NH per nm²: SiH₃L binds at N–H and loses L as HL", "what_changes": "the ligand L", "here": "NSi₂H₆"}, {"series": "on β-Si₃N₄(0001) with 6.0 NH₂ and 6.0 NH per nm²: SiH₃(NSi₂H₆) binds at N–H and loses L as HL", "what_changes": "which ligand L reacts", "here": "NSi₂H₆"}], "method": {"slab": "The slab was cut from the bulk crystal, with five atomic planes. Its lowest layers are held at the bulk's places, and their cut bonds are capped with H. Its top was annealed with the learned potential PET-MAD-S 1.6, and r²SCAN+rVV10 then chose among several forms. The cell has r²SCAN+rVV10's own lattice constants. The crystal's own narrow channels run straight through the slab, to its held back. For this record DFT relaxed all but the 60 held atoms of the slab's 159 (Si₄₅N₆₉H₄₅), in a periodic cell of 13.16 by 13.16 Å at 120° (1.50 nm²) that is 25 Å high.", "dft": "Plane-wave PAW DFT in our DFT code, with a cutoff of 510 eV (around which the plane waves fade out), the Γ point alone, Gaussian smearing of 0.01 eV and a dipole correction. Each gas is one molecule in a box, at the same cutoff. Structures were converged on r²SCAN+rVV10's own forces, to 0.03 eV/Å unless a doubt says otherwise, by our optimiser, in which a learned potential only chooses the next point. Each energy is then a single point with a search for lower electronic states, magnetic ones included. The values in HSE06-D3(BJ), rev-vdW-DF2, RPBE and ωB97M-V are such single points on r²SCAN+rVV10's structures, and not those methods' own minima or saddles. RPBE has no dispersion term, so can put a state that dispersion binds, as it does a large adsorbed molecule, far too high.", "search": "Paths were searched with the potential PET-MAD (PET-MAD-S 1.6, learned from r²SCAN without spin), with D3(BJ) added. From 4 choices of reacting atoms it relaxed 204 poses with the bonds half made, tried to climb from 30 of them to saddles, and drove the bonds from 20 other starts, and found 28 paths, repeats included. The choices were of these sorts: at an NH₂ bonded to one Si, with that group's own hydrogen; at an NH bonded to two Si, with that group's own hydrogen; at an NH₂ bonded to one Si, whose proton is passed on by an NH bonded to two Si; at an NH bonded to two Si, whose proton is passed on by an NH₂ bonded to one Si. A second learned potential made 140 further searches for saddles and relaxed 200 poses of the adsorbed gas. 3 of the lowest paths were then tried in DFT. The record gives one that runs downhill from the gas if there is one, and otherwise the lowest, preferring those without side reactions. Each saddle has a negative curvature in DFT, and was followed down on both sides. A lower path, or another reaction altogether, may exist. Any barrier between the gas and the path's start wasn't searched for in DFT.", "clusters": "A value “on a cluster” is the slab's in ωB97M-V, plus the named method's less ωB97M-V's on H14N2Si4, which is cut from each structure around the reacting atoms, with H on its 3 cut bonds. A gas is its own cluster. Those runs are our DFT code's, all-electron and scalar-relativistic, with the functionals in x2c-TZVPPall with added diffuse functions, and with no counterpoise correction. CCSD(T) is on restricted Hartree–Fock orbitals, with a frozen core and frozen natural orbitals, in x2c-TZVPPall, and MP2 adds the step to x2c-QZVPPall with diffuse functions, without extrapolating. Whatever the cluster leaves out, such as most of a molecule's binding by dispersion, stays the hybrid's. As a test of the cut, the change from r²SCAN+rVV10 to ωB97M-V in the reaction energy differs by 0.02 eV between cluster and slab, or 14% of that value.", "zero_point_terms": "They are harmonic, from the vibrations of 17 atoms at and around the reacting bonds, with all the others held. Each is for r²SCAN+rVV10's own states, and needn't suit a method whose value is between others.", "warnings": "The optimiser's points go through the program's interface for dynamics, which can warn of a trajectory's energy whenever the search jumps to an unrelated structure. A real change of electronic state at a given structure shows against its single point, and is then listed as a doubt."}, "known_errors": ["This sort of step missed our check against measurements. Against 4 measured apparent activation energies, of silanes with silica's OH and of water with Al–CH₃, with zero-point terms added, r²SCAN+rVV10 was off by 0.27 eV on average (31% of their mean size), and too low in 2. On the same structures the error was 0.26 eV (30%) in HSE06-D3(BJ), 0.28 eV (33%) in rev-vdW-DF2, 0.48 eV (56%) in RPBE. Of 5 differences over 0.3 eV between those cases, r²SCAN+rVV10 had the right sign in 3, and was off by 0.45 eV (55%) on average. One reference was measured in supercritical CO₂, and one is our slope through two measured rates. No barrier of a metal precursor, or on a nitride, was checked. As a rough test of energies, one molecule's ligand exchanges in r²SCAN+rVV10 released this share of a whole cycle's measured heat, which includes the film's condensation: 72% for Al₂O₃.", "In 97 random steps of this kind, searched with one potential, a second search with twice the tries found a path more than 0.1 eV lower, or one with no barrier, in 16, where barriers averaged 0.9 eV. Three slower ones hadn't ended, and neither search can find a mechanism that wasn't among its routes.", "On our structures, mostly of non-metals, VASP's single points repeated 133 of r²SCAN+rVV10's barriers to 0.008 eV on average (1% of their mean size), and 159 reaction energies to 0.012 eV (1%). A finer k-mesh moved such values by under 0.01 eV on average (under 1%), and by 0.17 eV at most.", "Energies are electronic ones, extrapolated to no smearing, with no zero-point, thermal or entropy terms and no spin–orbit coupling. They hold for this slab and coverage, and the slab's size wasn't varied for this case."], "doubts": ["Some of these results are doubtful; see the notes after them."], "reacting_bonds": {"site_and_mechanism": "at an NH₂ bonded to one Si, with that group's own hydrogen", "bonds_to_form": ["H137–N165", "Si160–N134"], "bonds_to_break": ["N134–H137"], "bonds_free_to_break_or_stay": ["Si160–N165"]}, "outcome": "One saddle was found on the path.", "values": [{"quantity": "barrier", "definition": "The energy of the saddle less that of the adsorbed complex. The path itself starts 0.64 eV above the latter, and no barrier between those two was calculated.", "eV": null}, {"quantity": "saddle's energy from the gas", "definition": "The energy of the saddle less that of the reactants apart. It's negative where the saddle lies below the gas's level.", "eV": null}, {"quantity": "reverse barrier", "definition": "The energy of the saddle less that of the path's end.", "eV": null}, {"quantity": "largest rise", "definition": "Each method's own largest rise from one state to a later one, between the reactants and the products, among the states that it calculated. In r²SCAN+rVV10 it's from the adsorbed complex to the saddle.", "eV": null}, {"quantity": "adsorption energy", "definition": "The energy of the adsorbed complex less that of the reactants apart. It's negative where the gas binds, before it reacts. Only places near the reacting sites were searched.", "eV": {"r²SCAN+rVV10": -0.48, "CCSD(T) on a cluster": -0.55, "HSE06-D3(BJ)": -0.6, "rev-vdW-DF2": -0.4, "RPBE": 0.38, "ωB97M-V": -0.55}, "agreement": "The slab's 4 methods with dispersion agree on the sign, and span 0.20 eV, or 42% of r²SCAN+rVV10's value. RPBE, without dispersion, has the opposite sign to r²SCAN+rVV10.", "zero_point_term_to_add_eV": {"r²SCAN+rVV10": 0.04}}, {"quantity": "reaction energy", "definition": "The energy of the products apart less that of the reactants apart. It's negative where the step releases energy. The surface after was relaxed from this path's end, and may not be in its lowest form.", "eV": {"r²SCAN+rVV10": -0.17, "CCSD(T) on a cluster": -0.19, "HSE06-D3(BJ)": -0.26, "rev-vdW-DF2": -0.16, "RPBE": 0.01, "ωB97M-V": -0.19}, "agreement": "The slab's 4 methods with dispersion agree on the sign, and span 0.10 eV, or 59% of r²SCAN+rVV10's value.", "zero_point_term_to_add_eV": {"r²SCAN+rVV10": -0.02}}, {"quantity": "reaction energy before anything leaves", "definition": "The energy of the path's end less that of the reactants apart.", "eV": {"r²SCAN+rVV10": -0.56, "CCSD(T) on a cluster": -0.62, "HSE06-D3(BJ)": -0.73, "rev-vdW-DF2": -0.47, "RPBE": 0.42, "ωB97M-V": -0.63}, "agreement": "The slab's 4 methods with dispersion agree on the sign, and span 0.26 eV, or 46% of r²SCAN+rVV10's value. RPBE, without dispersion, has the opposite sign to r²SCAN+rVV10.", "zero_point_term_to_add_eV": {"r²SCAN+rVV10": 0.03}}, {"quantity": "desorption energy of what leaves", "definition": "The energy of the products apart less that of the path's end. It includes the surface's relaxation afterwards, and no barrier to it was searched for.", "eV": {"r²SCAN+rVV10": 0.4, "CCSD(T) on a cluster": 0.43, "HSE06-D3(BJ)": 0.47, "rev-vdW-DF2": 0.31, "RPBE": -0.4, "ωB97M-V": 0.44}, "agreement": "The slab's 4 methods with dispersion agree on the sign, and span 0.16 eV, or 40% of r²SCAN+rVV10's value. RPBE, without dispersion, has the opposite sign to r²SCAN+rVV10.", "zero_point_term_to_add_eV": {"r²SCAN+rVV10": -0.05}}], "notes": ["A separate search over sites and conformers found no product of this equation alone that lies more than 0.05 eV below this path's.", "No rate is given, since the barrier or the vibrations that were calculated don't support one."], "states": {"about": "All of these are r²SCAN+rVV10's, unless a key names another method. An atom's number is its place in the cell, and a bonded neighbour is any atom within about 1.3 times the sum of the covalent radii, which at a saddle can be a mere contact. Energies count from the surface before the step, with any arriving gas far away. An imaginary wavenumber is from DFT's curvature along a direction that the optimiser's model gave, so its size is a lower limit. Stiff vibrations are the harmonic ones above 1300 cm⁻¹, of the atoms around the reacting bonds alone. A slab's gap and edges are those of the whole thin slab at its k-points, surface states and underside included, so they aren't the material's own. Where a molecule has no bound empty level, its LUMO is a state of its box. The dipole is the whole cell's, and is positive where its positive end is on top.", "in_order": [{"state": "the surface before the step", "is": "a minimum", "lengths_Å": {"N134–H137": 1.01}, "stiff_vibrations_per_cm": [1536, 3525, 3624], "bonded_neighbours_Å": {"N134": "H140 1.01, H137 1.01, Si86 1.73", "H137": "N134 1.01"}, "bader_charges_e": {"N134": -1.57, "H137": 0.36}, "gap_eV": {"r²SCAN+rVV10": 3.73, "HSE06-D3(BJ)": 4.21}, "band_edges_from_the_vacuum_eV": {"r²SCAN+rVV10": {"highest_filled": -4.25, "lowest_empty": -0.52}, "HSE06-D3(BJ)": {"highest_filled": -4.84, "lowest_empty": -0.63}}, "dipole_e_Å": 0.76}, {"state": "the arriving gas", "is": "a molecule of Si₃NH₉", "lengths_Å": {"Si160–N165": 1.73}, "bonded_neighbours_Å": {"Si160": "H163 1.48, H162 1.48, H161 1.48, N165 1.73", "N165": "Si164 1.73, Si160 1.73, Si166 1.73"}, "bader_charges_e": {"Si160": 2.91, "N165": -2.41}, "homo_lumo_gap_eV": {"r²SCAN+rVV10": 5.72, "HSE06-D3(BJ)": 6.39}}, {"state": "the adsorbed complex", "is": "a minimum off the path, the lowest that was found with the gas whole, which may lie at another site", "energy_eV": -0.48, "lengths_Å": {"Si160–N165": 1.75, "Si160–N152": 3.04, "Si160–N144": 3.25}, "bonded_neighbours_Å": {"N144": "H150 1.01, H145 1.01, Si90 1.73", "N152": "H158 1.01, H155 1.01, Si92 1.74", "Si160": "H163 1.47, H161 1.48, H162 1.49, N165 1.75", "N165": "Si164 1.72, Si166 1.73, Si160 1.75"}, "bader_charges_e": {"N144": -1.56, "N152": -1.55, "Si160": 2.9, "N165": -2.41, "sum over the atoms from the gas": -0.03}, "gap_eV": {"r²SCAN+rVV10": 3.69, "HSE06-D3(BJ)": 4.28}, "dipole_e_Å": 0.53}, {"state": "the path's start", "is": "a minimum", "energy_eV": 0.16, "lengths_Å": {"H137–N165": 2.6, "Si160–N134": 1.93, "N134–H137": 1.02, "Si160–N165": 1.89}}, {"state": "the saddle", "is": "a saddle", "energy_eV": 0.51, "lengths_Å": {"H137–N165": 1.74, "Si160–N134": 1.82, "N134–H137": 1.07, "Si160–N165": 2.52}, "angles_deg": {"N134–H137–N165": 138, "Si160–N165–H137": 57, "H137–N134–Si160": 92, "N165–Si160–N134": 73}, "imaginary_wavenumber_per_cm": 149, "bonded_neighbours_Å": {"N134": "H140 1.05, H137 1.07, Si160 1.82, Si86 1.82", "H137": "N134 1.07", "Si160": "H161 1.47, H162 1.48, H163 1.50, N134 1.82", "N165": "Si166 1.70, Si164 1.70"}, "bader_charges_e": {"N134": -1.85, "H137": 0.49, "Si160": 2.88, "N165": -2.26}, "gap_eV": {"r²SCAN+rVV10": 4.3, "HSE06-D3(BJ)": 4.86}, "dipole_e_Å": -0.26}, {"state": "the path's end", "is": "a minimum", "energy_eV": -0.56, "lengths_Å": {"H137–N165": 1.01, "Si160–N134": 1.71, "N134–H137": 2.56, "Si160–N165": 3.38}, "bonded_neighbours_Å": {"N134": "H140 1.02, Si160 1.71, Si86 1.73", "H137": "N165 1.01", "Si160": "H161 1.49, H162 1.49, H163 1.49, N134 1.71", "N165": "H137 1.01, Si164 1.72, Si166 1.72"}, "bader_charges_e": {"N134": -2.03, "H137": 0.41, "Si160": 2.91, "N165": -2.02}, "gap_eV": {"r²SCAN+rVV10": 3.97, "HSE06-D3(BJ)": 4.45}, "dipole_e_Å": 0.31}, {"state": "the surface after the step", "is": "a minimum", "lengths_Å": {"Si160–N134": 1.71}, "stiff_vibrations_per_cm": [2157, 2180, 2205, 3433], "bonded_neighbours_Å": {"N134": "H140 1.02, Si160 1.71, Si86 1.73", "Si160": "H161 1.49, H162 1.49, H163 1.49, N134 1.71"}, "bader_charges_e": {"N134": -2.05, "Si160": 2.92}, "gap_eV": {"r²SCAN+rVV10": 3.91, "HSE06-D3(BJ)": 4.4}, "band_edges_from_the_vacuum_eV": {"r²SCAN+rVV10": {"highest_filled": -4.54, "lowest_empty": -0.63}, "HSE06-D3(BJ)": {"highest_filled": -5.13, "lowest_empty": -0.73}}, "dipole_e_Å": 0.52}, {"state": "the leaving gas", "is": "a molecule of Si₂NH₇", "lengths_Å": {"H137–N165": 1.01}, "stiff_vibrations_per_cm": [2191, 2195, 2211, 2220, 2235, 2245, 3560], "bonded_neighbours_Å": {"H137": "N165 1.01", "N165": "H137 1.01, Si164 1.72, Si166 1.72"}, "bader_charges_e": {"H137": 0.39, "N165": -1.99}, "homo_lumo_gap_eV": {"r²SCAN+rVV10": 5.85, "HSE06-D3(BJ)": 6.37}}]}, "structures": {"about": "Positions in Å of the reacting groups and the atoms that hold them, with the vacuum along +z. The slab is periodic in its plane, so two bonded atoms may be printed a cell apart. The minima and saddles are r²SCAN+rVV10's.", "the path's start": "Si86 1.53 9.85 12.97; N134 1.91 8.91 14.49; H137 1.21 8.17 14.55; H140 2.79 8.42 14.35; Si160 2.15 9.85 16.16; H161 2.61 8.90 17.23; H162 2.02 11.32 16.43; H163 3.60 10.04 15.63; Si164 -0.75 10.81 17.07; N165 0.33 9.58 16.55; Si166 0.02 8.03 17.25; H167 -0.04 12.09 17.35; H168 -1.85 11.10 16.10; H169 -1.42 10.38 18.34; H170 0.46 7.91 18.67; H171 -1.43 7.69 17.21; H172 0.75 6.99 16.48", "the saddle": "Si86 1.51 9.85 12.98; N134 1.76 8.86 14.48; H137 0.81 8.85 14.98; H140 1.94 7.88 14.16; Si160 2.62 9.36 16.01; H161 2.70 8.29 17.02; H162 2.32 10.74 16.41; H163 4.04 9.44 15.53; Si164 -0.60 10.51 17.19; N165 0.18 9.14 16.57; Si166 -0.11 7.63 17.29; H167 0.34 11.68 17.29; H168 -1.74 11.00 16.36; H169 -1.15 10.31 18.57; H170 0.01 7.60 18.78; H171 -1.46 7.04 16.98; H172 0.87 6.62 16.77", "the path's end": "Si86 1.53 9.82 13.03; N134 1.94 8.98 14.50; H137 0.04 9.92 15.93; H140 1.74 7.98 14.42; Si160 2.73 9.47 15.93; H161 2.38 8.55 17.03; H162 2.34 10.86 16.32; H163 4.22 9.48 15.84; Si164 -1.27 11.33 17.31; N165 -0.51 9.88 16.79; Si166 -0.71 8.31 17.48; H167 -0.29 12.42 17.56; H168 -2.29 11.85 16.36; H169 -1.94 10.99 18.59; H170 -0.11 8.21 18.83; H171 -2.15 7.97 17.61; H172 -0.07 7.32 16.58"}, "notes_on_the_results": {"doubts": ["The path's start lies 0.64 eV above the adsorbed complex. No path up to it was converged, so a higher saddle may lie there. Or a much easier way may start from that complex.", "Another proposed path, which might be lower, came to nothing in DFT. The path has a hump, at which no saddle was found."]}, "run_times": ["search for the step's paths with the learned potential PET-MAD and D3(BJ) (172 atoms): 6,205 s on 16 vCPUs (Intel Xeon).", "first guesses at the step's saddles with the learned potential PET-MAD and D3(BJ) (172 atoms): 384 s on 16 vCPUs (Intel Xeon).", "searches for saddles and their ends with a learned potential, and not DFT, 3 runs (172 atoms): 22 to 311 s each on one shared H100.", "turning groups about their bonds, with no energies: 4 s on 4 vCPUs (AMD EPYC).", "relaxations with a learned potential, and not DFT, 2 runs (162 to 172 atoms): 23 to 41 s each on one shared H100.", "checks of the proposed structures with the learned potential PET-MAD and D3(BJ), 2 runs (172 atoms): 60 to 2,242 s each on 8 vCPUs (AMD EPYC, Intel Xeon).", "r²SCAN+rVV10 relaxation in our DFT code, with the learned potential PET-MAD choosing the steps, 10 runs (159 to 172 atoms): 33 to 154 s each on 16 vCPUs (AMD EPYC, Intel Xeon).", "r²SCAN+rVV10 single point in our DFT code, with a search for lower electronic states, 13 runs (159 to 172 atoms): 46 to 92 s each on 16 vCPUs (AMD EPYC, Intel Xeon).", "r²SCAN+rVV10 relaxation of a molecule in our DFT code, with the learned potential PET-MAD choosing the steps, 3 runs (10 to 13 atoms): 29 to 63 s each on 8 vCPUs (AMD EPYC, Intel Xeon).", "r²SCAN+rVV10 single point of a molecule in our DFT code, with a search for lower electronic states, 3 runs (10 to 13 atoms): 27 to 39 s each on 8 vCPUs (AMD EPYC).", "r²SCAN+rVV10 search for saddles and their ends in our DFT code, with the learned potential PET-MAD choosing the steps (172 atoms): 2,309 s on 16 vCPUs (AMD EPYC).", "search for the lowest product with the learned potential PET-MAD and D3(BJ) (172 atoms): 1,051 s on 16 vCPUs (AMD EPYC).", "rev-vdW-DF2 single point of a molecule in our DFT code, with a search for lower electronic states, 2 runs (10 to 13 atoms): 21 to 29 s each on 8 vCPUs (AMD EPYC).", "RPBE single point of a molecule in our DFT code, with a search for lower electronic states, 2 runs (10 to 13 atoms): 12 to 21 s each on 8 vCPUs (AMD EPYC, Intel Xeon).", "HSE06-D3(BJ) single point of a molecule in our DFT code, with a search for lower electronic states, 2 runs (10 to 13 atoms): 27 to 35 s each on 8 vCPUs (AMD EPYC).", "ωB97M-V single point of a molecule in our DFT code, with a search for lower electronic states, 2 runs (10 to 13 atoms): 82 to 122 s each on 8 vCPUs (AMD EPYC).", "rev-vdW-DF2 single point in our DFT code, with a search for lower electronic states (159 atoms): 39 s on 16 vCPUs (AMD EPYC).", "RPBE single point in our DFT code, with a search for lower electronic states (159 atoms): 32 s on 16 vCPUs (Intel Xeon).", "HSE06-D3(BJ) single point in our DFT code, with a search for lower electronic states (159 atoms): 13 s on one H200.", "ωB97M-V single point in our DFT code, with a search for lower electronic states (159 atoms): 23 s on one H200.", "rev-vdW-DF2 single points on 4 structures in our DFT code, with a search for lower electronic states (172 atoms): 191 s on 16 vCPUs (AMD EPYC).", "RPBE single points on 4 structures in our DFT code, with a search for lower electronic states (172 atoms): 142 s on 16 vCPUs (AMD EPYC).", "HSE06-D3(BJ) single points on 4 structures in our DFT code, with a search for lower electronic states (172 atoms): 49 s on one H200.", "ωB97M-V single points on 4 structures in our DFT code, with a search for lower electronic states (172 atoms): 82 s on one H200.", "r²SCAN+rVV10 force constants by finite differences in our DFT code, 5 runs (159 to 172 atoms): 188 to 960 s each on 16 vCPUs (AMD EPYC).", "r²SCAN+rVV10 force constants by finite differences in our DFT code, 2 runs (10 to 13 atoms): 221 to 478 s each on 8 vCPUs (AMD EPYC).", "single points of a molecule or a capped cluster in HSE06-D3(BJ), ωB97M-V, r²SCAN+rVV10, in a triple-zeta basis, in our DFT code, 7 runs (7 to 20 atoms): 5 to 17 s each on 8 vCPUs (AMD EPYC, Intel Xeon).", "CCSD(T) of a molecule or a capped cluster in a triple-zeta basis, with MP2 in a quadruple-zeta one, in our DFT code, 4 runs (7 to 13 atoms): 8 to 39 s each on 8 vCPUs (AMD EPYC, Intel Xeon).", "CCSD(T) of a molecule or a capped cluster in a triple-zeta basis, with MP2 in a quadruple-zeta one, in our DFT code, 3 runs (20 atoms): 54 to 79 s each on 16 vCPUs (AMD EPYC, Intel Xeon)."]}